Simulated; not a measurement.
{"fragment": "Al", "formula": "Al", "covered_by": "O*, 6 in the cell, or 6.4 a nm²", "face": "NiAl(110)", "about": "Part of a network of reactions for the thermal atomic layer deposition of NiAl on itself. The slab was cut from the crystal at rev-vdW-DF2's lattice (a = 2.881 Å), and is 6.2 Å thick, with its lowest 50% of atoms held and Al and Ni outermost. In rev-vdW-DF2 it had the lowest surface energy of 8 endings of 5 low-index faces that aren't polar, each in its smallest cell, at chemical potentials midway between those of the film's equilibria with its two neighbouring solids. In rev-vdW-DF2's tests of this slab with Cl, CO and an adatom, a finer k-mesh than the energies' moved an energy of adsorption by up to 0.02 eV (1.2%), a wider cell (where the site was the same) by 0.01 eV (1.1%), and more held layers by 0.04 eV (2.9%), where the percentages are of those energies' mean size.", "method": "Plane-wave PAW DFT in our DFT code. rev-vdW-DF2 made the structures and vibrations, from starts that learned potentials proposed, and r²SCAN+rVV10, optB88-vdW and RPBE are single points on those structures. optB88-vdW is close kin to rev-vdW-DF2, so their agreement shows little. RPBE has no dispersion, so it binds large fragments too weakly, to the slab and to each other. A star marks what is adsorbed. Energies are electronic, with no zero-point energy unless they say so. PET-MAD ran with D3 dispersion. The slab is Al32Ni32, with its lowest 32 atoms held, in a cell of 0.94 nm² by 22.5 Å, with a dipole correction. Its k-mesh is 2×2 shifted for structures and 3×3 for energies, which are extrapolated from a Gaussian smearing of 0.2 eV. Each energy had a search for lower electronic states. rev-vdW-DF2's also tested for a magnet, and the other methods have spin only where it found one. In a bond or a structure the slab's atoms are marked (s) and the layer's (l), and z is from the slab's highest atom under the layer alone. Atoms count as bonded within 1.22 times the sum of their covalent radii plus 0.1 Å, and hollows of different stacking aren't told apart. Wavenumbers are with the slab held still, so by the reduced mass the stretch of a bond to one of its atoms is too low, by up to about half where that atom is much the lighter. The layer is held still too, so the stretch of a heavy atom's bond to one of its light atoms can be several times too low. The layer's copies are spectators, and whatever the equation names is added to them. Every structure has that same count, which stay whole on the slab but are arranged anew, and its energy is taken against the layer alone, as its own search arranged it, which needn't be the lowest way. What is added can squeeze the spectators into the rest of a small cell, which can cost more than on a wide face at this coverage. Only a metal atom that is added, bare or in a complex, may bond to spectators, and not if one of its ligands is their like. Any other bond to one counts as another species, and so as another step. Whether such a layer would form, or last at a process's temperature, isn't tested here.", "the_layer_alone_in_rev-vdW-DF2": {"copies_by_their_bonds": {"O to 2 Al and 1 Ni": 6}}, "known_errors": ["Against 9 binding energies of H, O and small molecules on Ru, Rh and Ir, derived from measurements, the mean absolute error was 0.33 eV (29% of the mean size) in rev-vdW-DF2, 0.49 (43%) in r²SCAN+rVV10, 0.33 (29%) in optB88-vdW and 0.29 (25%) in RPBE. In rev-vdW-DF2, all of them were too strong. RPBE's error is mostly that of NH₃ and two alkanes, which it binds too weakly or not at all. In rev-vdW-DF2, 7 differences between them of over 0.2 eV (0.61 on average) were 25% off, and 100% had the right sign. So rev-vdW-DF2 missed our pass mark (0.2 eV and 25%, with differences under 50% off and 85% right in sign). Trends between faces are barely tested. No measured case had a halogen, a precursor or a large ligand, or was on Mo or a compound.", "That check is of clean faces. Among spectators only two values were checked, water's binding among O on Ru and CO's barrier to burning among O on Rh (with 0.44 of a layer, against the measured 0.5), and the mean absolute error was 0.18 eV (20% of the mean size) in rev-vdW-DF2, 0.33 (37%) in r²SCAN+rVV10, 0.18 (21%) in optB88-vdW and 0.27 (30%) in RPBE. These are too few for a pass.", "A lower arrangement may exist. A fragment that is no step's reactant has seldom had such a start.", "Of 161 random states and tops on covered faces, a search twice as long from another seed found one lower by over 0.1 eV for 29 (18%), by 1.12 eV at most, and only a higher one for 25. It found one for 1 of the 2 that had none.", "In 14 random cases with no spin in the narrower cells, VASP's r²SCAN+rVV10 gave the saddles' heights over their two ends within 0.008 eV of this program's on average (1.0% of their mean size), and 0.04 eV at worst."], "search": "The learned potential PET-MAD relaxed 72 starts, and then 32 changes to the lowest. Some were set aside, as one of the slab's atoms left its site (1 start). Another learned potential relaxed the lowest again. DFT relaxed 4 of the proposed structures.", "reaction": "Al(solid) → Al*", "its_energy_eV": {"covered": {"rev-vdW-DF2": -0.52, "r²SCAN+rVV10": -0.37, "optB88-vdW": -0.58, "RPBE": -0.29, "range": "0.29 eV, 66% of their mean size (0.21 eV without RPBE)", "signs": "agree"}, "clean": {"rev-vdW-DF2": 0.18, "r²SCAN+rVV10": 0.28, "optB88-vdW": 0.12, "RPBE": 0.33}}, "rise_from_the_clean_face_eV": {"rev-vdW-DF2": -0.7, "r²SCAN+rVV10": -0.65, "optB88-vdW": -0.7, "RPBE": -0.62, "range": "0.08 eV, 12% of their mean size (0.05 eV without RPBE)", "signs": "agree"}, "in_rev-vdW-DF2": {"bonded": "Al to 2 Al and 2 Ni; Al to a spectator's O (×2)", "bonded_on_the_clean_face": "Al to 2 Al and 2 Ni", "bonds_to_the_slab_Å": {"Al1–Ni(s)": [2.65, 2.65], "Al1–Al(s)": [2.74, 2.85]}, "bader_charge_e": 1.21, "work_function_eV": {"the_layer_alone": 5.46, "with_it": 4.93}, "wavenumbers_cm-1": "163 278 332", "to_the_nearest_spectators_Å": ["Al1–O(l) 1.88", "Al1–O(l) 1.88", "Al1–O(l) 4.56"], "structure_Å": "Al1 0.00 0.00 1.58; Al(s) -1.84 1.30 -0.15; Al(s) 1.61 -1.14 -0.32; Ni(s) 0.56 1.36 -0.62; Ni(s) -1.10 -0.99 -0.62; O(l) 1.69 0.38 0.85; O(l) 0.21 -1.72 0.85; O(l) 3.51 2.77 0.70"}, "run_times": ["a search for a fragment's layers with the learned potential PET-MAD (80 atoms): 1,300 s on 16 vCPUs (AMD EPYC).", "anneals by molecular dynamics, and relaxations with a learned potential, and not DFT (70 atoms): 71 s on one shared H100.", "relaxations with a learned potential, and not DFT, 2 runs (70 to 71 atoms): 1 s each on one shared H100.", "rev-vdW-DF2 relaxation of a slab in our DFT code, 9 runs (70 to 71 atoms): 24 to 79 s each on 16 vCPUs (AMD EPYC, Intel Xeon).", "rev-vdW-DF2 single point on a slab in our DFT code, with a search for lower electronic states, 3 runs (70 to 71 atoms): 41 to 228 s each on 16 vCPUs (AMD EPYC, Intel Xeon).", "a search for a fragment's poses with the learned potential PET-MAD (65 atoms): 40 s on 16 vCPUs (AMD EPYC).", "a search for a fragment's poses among spectators with the learned potential PET-MAD (71 atoms): 166 s on 16 vCPUs (AMD EPYC).", "r²SCAN+rVV10 single point on a slab in our DFT code, with a search for lower electronic states, 2 runs (70 to 71 atoms): 69 to 120 s each on 16 vCPUs (AMD EPYC).", "optB88-vdW single point on a slab in our DFT code, with a search for lower electronic states, 2 runs (70 to 71 atoms): 34 to 59 s each on 16 vCPUs (AMD EPYC, Intel Xeon).", "RPBE single point on a slab in our DFT code, with a search for lower electronic states, 2 runs (70 to 71 atoms): 21 to 41 s each on 16 vCPUs (AMD EPYC, Intel Xeon).", "rev-vdW-DF2 force constants of an adsorbate by finite differences in our DFT code (71 atoms): 118 s on 16 vCPUs (Intel Xeon)."]}